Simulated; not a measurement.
{"formula": "Ca2MgGeN", "space_group": "P4/mmm", "property": "Bader charges", "method": {"name": "r²SCAN, with Bader's analysis of the density", "program": "our DFT code", "known_error": "In our tests on over 100 crystals, our DFT code's and VASP's mean charges of an element differed by 0.01 e in the median, and by about 0.3 e at most, in perchlorates, where our DFT code's match a calculation with all the electrons."}, "notes": ["A Bader charge is not an oxidation state: in a salt it's usually smaller, and in an alloy it also counts how the atoms share the space.", "Our own script averages the atoms' charges, and gives any maximum of the density on a bond between two like atoms of a non-metal or metalloid to those atoms.", "Electrons between the atoms, as in an electride, count as an atom's unless the density has a maximum there."], "structure": {"cell": {"a": 4.927, "c": 4.068}, "sites": [["Ca", "2e", 0, 0.5, 0.5], ["Mg", "1a", 0, 0, 0], ["Ge", "1c", 0.5, 0.5, 0], ["N", "1b", 0, 0, 0.5]], "relaxed_in": "r²SCAN", "starting_structure": "a calculated one from the Alexandria database"}, "values": {"mean_charges_e": {"Ca": 1.37, "Mg": 1.58, "Ge": -2.08, "N": -2.25}, "mean_basin_volumes_Å3": {"Ca": 13.7, "Mg": 7.0, "Ge": 43.6, "N": 20.8}}, "ground_state": {"method": "r²SCAN", "program": "our DFT code", "energy_above_hull_meV_per_atom": 79, "magnetic_order": "none"}, "run_times": {"this_property": ["Our DFT code, r²SCAN single point with Bader charges (5 atoms, 864 k-points, spin-polarised): 27 s on 4 vCPUs (AMD EPYC)."]}}